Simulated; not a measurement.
{"formula": "LiGaSe2", "space_group": "Pna2_1", "property": "relaxed structure and ground state", "method": {"name": "BEEF-vdW", "program": "VASP 6.6.1", "in_general": "The crystal is relaxed with density functional theory in VASP, a plane-wave PAW code, using BEEF-vdW, a nonlocal van der Waals functional that was trained on molecules, solids and surfaces, with spin. DFT starts from a learned potential's guess (PET-MAD or PET-OMat) where that lies near the starting structure, and from the starting structure too where the guess goes far. A few collinear magnetic orders are tried wherever a moment survives, and the relaxation keeps the starting symmetry unless such an order lowers it. All this is at 0 K, for perfectly ordered crystals, without zero-point energy, spin–orbit coupling or a Hubbard U. VASP gives the energies, forces and stresses, and our own optimiser moves the atoms and the cell, with the stress corrected for the finite cutoff."}, "structure": {"cell": {"a": 6.995, "b": 8.338, "c": 6.698}, "sites": [["Li", "4a", 0.087, 0.122, 0], ["Ga", "4a", 0.0734, 0.6256, 0.0007], ["Se", "4a", 0.0703, 0.6208, 0.3697], ["Se", "4a", 0.0924, 0.1318, 0.3826]], "relaxed_in": "BEEF-vdW", "starting_structure": "a measured one from the Crystallography Open Database", "before_relaxation": {"space_group": "Pna2_1", "cell": {"a": 6.832, "b": 8.237, "c": 6.535}, "sites": [["Li", "4a", 0.09, 0.122, 0], ["Ga", "4a", 0.073, 0.6259, 0.0049], ["Se", "4a", 0.0661, 0.6186, 0.3727], ["Se", "4a", 0.0936, 0.1348, 0.3884]]}}, "values": {"volume_Å3_per_atom": 24.42, "density_g_per_cm3": 3.99, "formation_energy_eV_per_atom": -0.93, "band_gap_eV": 2.01, "least_direct_gap_eV": 2.01, "magnetic_order": "none"}, "measured": ["Measured at an unlisted temperature: a = 6.832 Å, b = 8.237 Å and c = 6.535 Å (Isaenko et al., Crystal Research and Technology 38, 379, 2003; COD 1531591). The relaxed volume is 6.2% larger. In the measured cell, the relaxed fractional coordinates put every atom within 0.04 Å of its measured place."], "notes_on_the_results": {"notes": ["Relaxed LiGaSe₂: space group Pna2_1, 16 atoms in the primitive cell, 24.42 Å³ per atom, 3.99 g/cm³", "Neighbours: Li has 4 Se (1 at 2.55, 2 at 2.56 and 1 at 2.58 Å) [LiSe₄ tetrahedron]. Ga has 4 Se (1 at 2.45, 1 at 2.46 and 2 at 2.47 Å) [GaSe₄ tetrahedron]. Se1 has 2 Ga at 2.45 and 2.47 Å and 2 Li at 2.55 and 2.56 Å. Se2 has 2 Ga at 2.46 and 2.47 Å and 2 Li at 2.56 and 2.58 Å. The shortest Li–Ga distance is 3.98 Å.", "Formation energy: −0.930 eV per atom, from bcc Li (space group Im-3m), α-Ga (space group Cmce) and trigonal Se (space group P3_121).", "Magnetism: no moments survive from a start with parallel spins.", "Band gap (BEEF-vdW): 2.01 eV, direct, at Γ."]}, "run_times": {"this_calculation": ["VASP, BEEF-vdW single point, 2 runs (16 atoms): 56 s (3×3×3 k-mesh, spin-polarised, light settings) and 77 s (54 k-points) on 32 vCPUs (AMD EPYC).", "The learned potential PET-OMat, finite-difference Hessian to precondition DFT's relaxation (16 atoms): 11 s on 4 vCPUs (AMD EPYC).", "VASP, BEEF-vdW relaxation (16 atoms, 3×3×3 k-mesh, 3 steps): 1.7 min on 32 vCPUs (AMD EPYC).", "VASP, BEEF-vdW single point with band energies (16 atoms, 36 k-points, bands at 77 k-points): 2.3 min on 32 vCPUs (AMD EPYC).", "Together these used 3.3 vCPU-hours."]}}